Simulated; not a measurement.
{"fragment": "Pt", "formula": "Pt", "face": "PtSi(011)", "about": "Part of a network of reactions for the thermal atomic layer deposition of PtSi on itself. The slab was cut from the crystal at rev-vdW-DF2's lattice (a = 5.657, b = 3.626, c = 5.967 Å), and is 8.2 Å thick, with its lowest 50% of atoms held and Si outermost. In rev-vdW-DF2 it had the lowest surface energy of 37 endings of 9 low-index faces that aren't polar, each in its smallest cell, at chemical potentials midway between those of the film's equilibria with its two neighbouring solids. In rev-vdW-DF2's tests of this slab with Cl, CO and an adatom, a finer k-mesh than the energies' moved an energy of adsorption by up to 0.02 eV (1.4%), and more held layers by 0.11 eV (9.7%), where the percentages are of those energies' mean size.", "method": "Plane-wave PAW DFT. rev-vdW-DF2 made the structures and vibrations, from starts that learned potentials proposed, and r²SCAN+rVV10, optB88-vdW and RPBE are single points on those structures. optB88-vdW is close kin to rev-vdW-DF2, so their agreement shows little, and RPBE has no dispersion, so it binds large fragments too weakly. A star marks what is adsorbed. Each fragment is alone in its cell on a clean face, where a film that grows is crowded and rough. Energies are electronic, with no zero-point energy unless they say so. The slab is Pt48Si48, with its lowest 48 atoms held, in a cell of 1.58 nm² by 22.5 Å, with a dipole correction. Its k-mesh is 2×2 shifted for structures and 2×2 shifted for energies, which are extrapolated from a Gaussian smearing of 0.2 eV. Each energy had a search for lower electronic states. rev-vdW-DF2's also tested for a magnet, and the other methods have spin only where it found one. Free molecules and solids were relaxed in rev-vdW-DF2 too, in cells and meshes of their own, and each method has one cutoff for them and the slab. Atoms count as bonded within 1.22 times the sum of their covalent radii plus 0.1 Å, and hollows of different stacking aren't told apart. Wavenumbers are with the slab held still, so by the reduced mass the stretch of a bond to one of its atoms is too low, by up to about half where that atom is much the lighter.", "search": "The learned potential PET-MAD relaxed 32 starts, which were made by docking it at random sites. Another learned potential relaxed 48 more starts. DFT relaxed 2 of the proposed structures.", "known_errors": ["Against 9 binding energies of H, O and small molecules on Ru, Rh and Ir, derived from measurements, the mean absolute error was 0.33 eV (29% of the mean size) in rev-vdW-DF2, 0.49 (43%) in r²SCAN+rVV10, 0.33 (29%) in optB88-vdW and 0.29 (25%) in RPBE. In rev-vdW-DF2, all of them were too strong. RPBE's error is mostly that of NH₃ and two alkanes, which it binds too weakly or not at all. In rev-vdW-DF2, 7 differences between them of over 0.2 eV (0.61 on average) were 25% off, and 100% had the right sign. So rev-vdW-DF2 missed our pass mark (0.2 eV and 25%, with differences under 50% off and 85% right in sign). Trends between faces are barely tested. No measured case had a halogen, a precursor or a large ligand, or was on Mo or a compound.", "A random 75 early fragments were searched again, about three times as hard and from another seed. In rev-vdW-DF2 that found a state over 0.1 eV lower (3% of a mean formation energy) in 6 of them, by at most 0.8 eV. The larger ones among them had had about 50 to 65 starts on PET-MAD, where later ones have 112."], "formation_energy_eV": {"reaction": "Pt(solid) → Pt*", "rev-vdW-DF2": 0.51, "r²SCAN+rVV10": 0.51, "optB88-vdW": 0.49, "RPBE": 0.42, "range": "0.09 eV, 19% of their mean size (0.02 eV without RPBE)", "signs": "agree"}, "in_rev-vdW-DF2": {"bonded": "Pt to 4 Pt and 2 Si", "bonds_to_the_slab_Å": {"Pt1–Si(s)": [2.25, 2.39], "Pt1–Pt(s)": [2.77, 2.82, 2.87, 3.0]}, "bader_charge_e": -0.84, "work_function_eV": {"clean": 5.07, "with_it": 5.04}, "d_band_centre_of_the_bonded_atoms_when_clean_eV": -3.4, "largest_move_of_a_slab_atom_Å": 0.42, "wavenumbers_cm-1": "70 110 137", "poses_and_their_eV_above_it_on_the_structures_mesh": [["Pt to 4 Pt and 2 Si", 0.0], ["Pt to 2 Pt and 2 Si", 0.1]], "structure_Å": "Pt1 0.00 0.00 0.48; Si(s) -0.19 -0.05 -1.90; Pt(s) 1.85 1.25 -1.24; Pt(s) -2.53 -0.26 -1.11; Pt(s) -0.42 -2.43 -1.00; Pt(s) -1.04 2.18 -0.88; Si(s) 1.80 -1.33 0.27"}, "run_times": ["a search for a fragment's poses with the learned potential PET-MAD (97 atoms): 69 s on 16 vCPUs (Intel Xeon).", "relaxations with a learned potential, and not DFT (97 atoms): 4 s on one shared H100.", "rev-vdW-DF2 relaxation of a slab, 3 runs (96 to 97 atoms): 43 to 180 s each on 16 vCPUs (AMD EPYC, Intel Xeon).", "rev-vdW-DF2 single point on a slab, with a search for lower electronic states, 3 runs (96 to 97 atoms): 43 to 395 s each on 16 vCPUs (AMD EPYC).", "r²SCAN+rVV10 single point on a slab, with a search for lower electronic states, 2 runs (96 to 97 atoms): 204 to 307 s each on 16 vCPUs (AMD EPYC, Intel Xeon).", "optB88-vdW single point on a slab, with a search for lower electronic states, 2 runs (96 to 97 atoms): 37 to 54 s each on 16 vCPUs (AMD EPYC).", "RPBE single point on a slab, with a search for lower electronic states, 2 runs (96 to 97 atoms): 36 to 37 s each on 16 vCPUs (AMD EPYC, Intel Xeon).", "rev-vdW-DF2 force constants of an adsorbate by finite differences in the DFT code (97 atoms): 135 s on 16 vCPUs (AMD EPYC)."]}